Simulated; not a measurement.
{"material": "amorphous SiO₂/largely crystalline HfO₂ with an oxide layer of 50% Gd and 50% P", "family": "dipole layers between amorphous silica and largely crystalline hafnia", "design": {"dopant": "P", "codopant": "Gd", "share": 50}, "added_cations_1e14_per_cm2": {"Gd": 3.63, "P": 3.63}, "method": "Learned potentials made this structure. NEP89 quenched the two films, and PET-MAD relaxed them, and then, with every mass set to 25 u, melted the middle of the stack at 5000 K, held it at 3200 K for 4.5 ps, cooled it to 1400 K in 9 ps and then to 100 K, and relaxed it. r²SCAN in VASP at 420 eV (PAW, Γ point, dipole correction) then relaxed it for up to 12 steps, towards 0.12 eV/Å. Atoms tagged 0 stayed where the potentials put them, and those tagged 2 moved as one body. A threshold shift is the vacuum step of a blank, which is the same stack with a layer of HfO₂, less this stack's. The learned potential is poor for open 4f shells, so it melted Y in place of Gd, and only the DFT relaxation tells the two apart. There Gd is trivalent, with its 4f electrons held in the core, so their levels are left out of the gap. In trials with P alone, no chain of bonds joined the silica to the hafnia in 3 of 16 cells. The shift of such a cell is that of two separate faces with the oxide between them, and not of a bonded gate stack. Our DFT code has no PAW file of Eu, Gd or Yb with 4f in the core, so VASP calculated these cells. The undoped ones are our DFT code's.", "check_against_measurements": "This method missed its check: for six elements, differences between mean shifts were 0.32 V off, where 0.25 was allowed and predicting no change gives 0.44. That supports a large change's direction, and not its size. The other quantities are unchecked. Measured with Gd alone, in other stacks: about −0.35 V from a cap of unknown dose, though +0.11 V without the gate's silicon overlayer (Caraveo-Frescas et al., Applied Physics Letters, 2012). No measured shift was compared for P.", "limits": "There is no silicon channel, gate metal or fixed charge, and the layer was put at the interface by hand. The potentials have no explicit long-range electrostatics. PET-MAD's energies favour large dipoles more than r²SCAN's do, so it probably exaggerates differences between layers. The slab's free faces can set its gap. The melt's height is fixed by an assumed volume for each oxide, which the added thickness mostly repeats.", "note": "This is one small glass. Its step scatters from glass to glass by 0.6 to 1.2 V, depending on the layer, so only the mean of many is a prediction. A state's shares are of its weight inside VASP's PAW spheres, and another division would give other shares.", "zero_of_the_shifts": "The blank only adds HfO₂ to HfO₂, which should shift nothing, yet its vacuum step lies 0.26 ± 0.05 V from that of the stack with no layer, for an unknown cause. So the zero of these shifts is unsure by about that much, and those from the blank were mostly more negative than the measured ones.", "threshold_shift_of_all_cells_V": {"mean": -0.364, "standard_error": 0.089, "cells": 127, "mean_from_the_stack_with_no_layer": -0.092}, "r2SCAN": {"vacuum_step_hafnia_less_silica_eV": -1.692, "slab_gap_eV": 3.792, "highest_filled_state_shares": {"O": 0.98, "Si": 0.0, "Hf": 0.0, "P": 0.01, "Gd": 0.01}, "lowest_empty_state_shares": {"O": 0.15, "Si": 0.0, "Hf": 0.85, "P": 0.0, "Gd": 0.0}, "threshold_shift_V": 0.676, "largest_force_left_eV_per_angstrom": 1.186, "dopants": {"Gd": {"effective_coordination_number": 5.43, "oxygen_bond_angstrom": 2.326, "share_of_its_oxygens_on_Si": 0.4, "share_of_its_oxygens_on_Hf": 0.55}, "P": {"effective_coordination_number": 3.87, "oxygen_bond_angstrom": 1.534, "share_of_its_oxygens_on_Si": 0.27, "share_of_its_oxygens_on_Hf": 0.33}}, "Si_O_Si_bridges": 41, "oxygens_on_one_Si": 14, "O_O_bonds": 0}, "structure_from_the_learned_potentials": {"cell_angstrom": [10.5, 10.5, 30.0], "elements": "O Si O O O Si Si Si Si O O Si O O O O Si O O O O O O Si O Si O O O O O Si O O O O Si O O Si O O Si O Si Si O O O Si Si Si Si O Si Si O Si O O O Si Si O O O O O O O O O O Hf O O O Hf Hf Hf O O O Hf O O O O Hf Hf Hf Hf O Hf Hf O O O O O Hf Hf O O O Hf Hf Hf O O O O O O O Hf O O O O O O O Hf O O Hf Hf Hf O O Hf O O O O Hf O O O O O O Hf O O O P O O Gd O P P O P O O O Gd O O Gd O O O O Gd", "tags": "100111011111110000011000110101110111101010111000010100011101000001110001222211122121211111112122112221212221222211121112211212122111221122112212111111111111111111111111", "positions_angstrom": [[4.421, 9.826, 12.046], [4.524, 10.298, 5.964], [1.972, 4.996, 6.51], [3.572, 0.267, 9.879], [1.846, 5.722, 14.651], [4.397, 3.412, 12.456], [3.104, 3.962, 7.08], [8.585, 5.732, 17.933], [5.797, 9.175, 12.508], [1.119, 8.622, 10.273], [10.352, 4.817, 12.001], [1.025, 9.346, 11.743], [4.115, 1.833, 12.15], [7.5, 4.067, 10.925], [4.598, 0.019, 7.602], [3.506, 0.895, 5.301], [0.924, 6.164, 6.975], [7.426, 4.479, 6.357], [9.435, 8.549, 8.674], [1.334, 3.213, 15.154], [8.886, 1.273, 12.516], [1.912, 10.171, 6.906], [0.801, 6.593, 8.544], [9.848, 1.529, 6.308], [1.618, 8.486, 12.949], [9.544, 6.249, 12.221], [3.828, 8.836, 5.74], [0.431, 3.686, 9.683], [4.62, 3.964, 6.413], [7.982, 7.304, 18.051], [4.241, 6.509, 10.118], [0.026, 7.651, 9.531], [3.237, 8.404, 8.259], [5.861, 3.964, 12.905], [10.027, 6.99, 13.578], [3.487, 3.872, 13.708], [3.474, 0.506, 11.485], [7.57, 10.186, 7.557], [7.972, 5.906, 12.677], [2.565, 8.672, 6.784], [9.919, 9.543, 11.959], [9.697, 3.078, 6.715], [7.396, 4.301, 12.54], [5.901, 7.706, 11.843], [5.624, 7.322, 10.263], [2.15, 1.126, 6.184], [9.974, 0.565, 7.621], [9.91, 5.659, 6.591], [6.497, 2.114, 6.944], [3.455, 5.114, 10.043], [7.138, 0.727, 6.374], [8.667, 0.007, 11.571], [8.919, 4.444, 7.063], [8.658, 4.427, 8.682], [4.135, 9.626, 8.887], [7.294, 4.805, 9.497], [5.398, 8.776, 9.543], [2.512, 4.298, 14.902], [6.092, 4.233, 8.559], [1.894, 0.24, 11.802], [2.488, 2.455, 7.08], [8.942, 10.105, 8.44], [6.124, 3.7, 7.016], [1.508, 7.546, 6.301], [8.492, 1.073, 5.529], [6.863, 6.387, 9.75], [8.604, 0.167, 9.96], [9.694, 6.939, 10.762], [3.309, 4.565, 8.545], [6.03, 0.002, 5.428], [0.724, 1.404, 5.451], [4.192, 4.065, 11.0], [3.651, 2.564, 22.881], [5.401, 3.68, 23.162], [0.154, 5.09, 22.681], [5.395, 5.051, 24.631], [5.658, 9.271, 14.145], [7.314, 10.424, 20.541], [7.013, 4.046, 20.407], [7.154, 1.097, 24.272], [7.152, 10.34, 22.69], [7.782, 10.169, 18.594], [1.9, 10.301, 24.644], [3.321, 1.627, 20.909], [7.149, 7.814, 22.873], [5.852, 9.114, 20.723], [1.746, 8.819, 21.085], [4.232, 0.777, 19.452], [1.382, 7.603, 14.678], [3.834, 10.485, 17.694], [0.262, 4.287, 19.924], [0.654, 1.856, 16.642], [3.64, 5.091, 22.681], [8.602, 1.806, 18.568], [8.905, 3.679, 23.165], [8.898, 5.054, 24.632], [0.254, 8.823, 18.94], [5.841, 5.655, 20.12], [8.907, 10.301, 24.642], [5.402, 10.302, 24.645], [5.399, 8.932, 23.172], [3.787, 5.055, 20.477], [3.648, 10.34, 22.688], [10.452, 2.966, 18.336], [0.154, 2.564, 22.883], [3.645, 6.342, 24.266], [1.902, 3.681, 23.169], [0.141, 10.122, 20.555], [0.153, 10.342, 22.684], [0.148, 7.816, 22.876], [5.405, 2.244, 24.692], [1.894, 7.494, 24.696], [9.014, 3.922, 20.961], [3.314, 4.351, 16.335], [3.289, 8.678, 18.366], [3.653, 1.095, 24.272], [8.256, 9.25, 15.666], [7.743, 4.436, 18.566], [9.966, 1.447, 15.085], [1.904, 2.244, 24.699], [5.399, 7.492, 24.694], [1.807, 5.656, 19.76], [7.01, 2.024, 19.833], [7.146, 6.344, 24.261], [6.079, 1.958, 14.815], [7.144, 5.09, 22.677], [1.998, 7.704, 19.506], [8.9, 8.932, 23.168], [0.154, 1.093, 24.272], [5.095, 3.429, 21.106], [0.124, 8.101, 16.122], [9.231, 9.034, 17.473], [7.156, 2.565, 22.878], [8.895, 7.494, 24.693], [4.817, 6.05, 17.486], [2.221, 3.492, 20.952], [1.897, 8.932, 23.169], [3.647, 7.815, 22.882], [1.622, 0.962, 20.44], [9.864, 0.531, 17.5], [1.898, 5.052, 24.643], [8.903, 2.245, 24.699], [8.841, 9.184, 21.087], [0.148, 6.346, 24.266], [2.221, 0.758, 16.904], [8.348, 3.569, 13.579], [7.239, 9.93, 12.251], [0.956, 4.148, 10.962], [9.321, 1.105, 20.282], [7.491, 2.029, 16.762], [8.204, 7.049, 15.024], [8.767, 5.526, 16.35], [4.484, 4.608, 17.319], [6.045, 2.313, 16.279], [9.945, 5.717, 18.842], [5.013, 8.345, 15.308], [5.716, 3.851, 16.6], [3.781, 7.034, 20.277], [5.171, 9.207, 16.585], [5.552, 7.592, 19.115], [5.943, 7.148, 15.264], [5.015, 1.526, 17.033], [7.972, 0.701, 14.648], [1.995, 5.334, 10.796], [1.476, 3.09, 11.929], [4.069, 3.966, 18.635], [3.518, 8.095, 15.055], [10.317, 2.775, 13.377]]}, "structure_after_r2SCAN": {"cell_angstrom": [10.5, 10.5, 30.0], "elements": "O Si O O O Si Si Si Si O O Si O O O O Si O O O O O O Si O Si O O O O O Si O O O O Si O O Si O O Si O Si Si O O O Si Si Si Si O Si Si O Si O O O Si Si O O O O O O O O O O Hf O O O Hf Hf Hf O O O Hf O O O O Hf Hf Hf Hf O Hf Hf O O O O O Hf Hf O O O Hf Hf Hf O O O O O O O Hf O O O O O O O Hf O O Hf Hf Hf O O Hf O O O O Hf O O O O O O Hf O O O P O O Gd O P P O P O O O Gd O O Gd O O O O Gd", "tags": "100111011111110000011000110101110111101010111000010100011101000001110001222211122121211111112122112221212221222211121112211212122111221122112212111111111111111111111111", "positions_angstrom": [[4.621, 9.748, 12.176], [4.524, 10.298, 5.964], [1.972, 4.996, 6.51], [3.565, 0.157, 9.952], [1.912, 5.099, 14.728], [4.502, 3.265, 12.362], [3.104, 3.962, 7.08], [9.19, 4.468, 17.586], [5.972, 8.979, 12.491], [1.112, 8.708, 10.254], [10.147, 4.563, 11.586], [1.091, 9.263, 11.803], [4.294, 1.714, 11.994], [7.428, 3.954, 10.851], [4.598, 0.019, 7.602], [3.506, 0.895, 5.301], [0.924, 6.164, 6.975], [7.426, 4.479, 6.357], [9.435, 8.549, 8.674], [1.608, 2.563, 15.218], [8.881, 1.337, 12.443], [1.912, 10.171, 6.906], [0.801, 6.593, 8.544], [9.848, 1.529, 6.308], [1.639, 8.205, 12.859], [9.603, 6.042, 12.056], [3.828, 8.836, 5.74], [0.656, 3.362, 9.517], [4.62, 3.964, 6.413], [8.518, 6.001, 17.482], [4.176, 6.48, 10.113], [0.059, 7.689, 9.514], [3.237, 8.404, 8.259], [5.929, 3.806, 12.9], [10.251, 6.398, 13.49], [3.54, 3.526, 13.614], [3.607, 0.343, 11.565], [7.57, 10.186, 7.557], [7.998, 5.86, 12.438], [2.565, 8.672, 6.784], [10.009, 9.606, 12.102], [9.697, 3.078, 6.715], [7.401, 4.266, 12.434], [5.935, 7.572, 11.746], [5.59, 7.268, 10.181], [2.15, 1.126, 6.184], [9.974, 0.565, 7.621], [9.91, 5.659, 6.591], [6.497, 2.114, 6.944], [3.424, 5.055, 10.058], [7.138, 0.727, 6.374], [8.744, 0.033, 11.572], [8.919, 4.444, 7.063], [8.658, 4.427, 8.682], [4.135, 9.626, 8.887], [7.286, 4.786, 9.475], [5.401, 8.734, 9.488], [2.671, 3.729, 14.897], [6.092, 4.233, 8.559], [2.063, 0.071, 11.996], [2.488, 2.455, 7.08], [8.942, 10.105, 8.44], [6.124, 3.7, 7.016], [1.508, 7.546, 6.301], [8.492, 1.073, 5.529], [6.851, 6.36, 9.67], [8.663, 0.144, 9.967], [9.787, 6.978, 10.766], [3.309, 4.565, 8.545], [6.03, 0.002, 5.428], [0.724, 1.404, 5.451], [4.258, 4.052, 10.985], [4.11, 1.358, 22.522], [5.86, 2.475, 22.803], [0.613, 3.885, 22.321], [5.854, 3.846, 24.272], [5.961, 8.698, 14.108], [7.748, 9.276, 20.195], [7.436, 2.993, 20.151], [7.613, -0.108, 23.913], [7.611, 9.135, 22.331], [7.946, 8.648, 18.351], [2.359, 9.096, 24.285], [3.732, 0.48, 20.547], [7.608, 6.609, 22.514], [6.216, 8.0, 20.543], [2.172, 7.651, 20.733], [4.602, -0.244, 19.004], [1.655, 7.006, 14.427], [4.081, 9.455, 17.305], [0.751, 3.165, 19.769], [0.957, 0.95, 16.355], [4.098, 3.886, 22.322], [8.945, 0.971, 18.27], [9.364, 2.474, 22.806], [9.357, 3.849, 24.273], [0.578, 7.703, 18.652], [6.374, 4.642, 19.836], [9.366, 9.096, 24.283], [5.861, 9.097, 24.286], [5.858, 7.727, 22.813], [4.267, 4.045, 20.148], [4.107, 9.134, 22.329], [10.886, 1.903, 18.14], [0.613, 1.359, 22.524], [4.104, 5.137, 23.907], [2.361, 2.476, 22.81], [0.548, 8.968, 20.234], [0.612, 9.136, 22.325], [0.606, 6.61, 22.517], [5.864, 1.039, 24.332], [2.353, 6.289, 24.336], [9.446, 2.702, 20.642], [3.669, 3.766, 16.183], [3.405, 7.71, 17.912], [4.112, -0.11, 23.913], [8.593, 8.075, 15.435], [8.27, 3.19, 18.26], [10.266, 0.821, 14.779], [2.363, 1.039, 24.34], [5.858, 6.286, 24.335], [2.242, 4.576, 19.637], [7.432, 0.909, 19.58], [7.605, 5.139, 23.902], [6.631, 1.071, 14.448], [7.603, 3.885, 22.317], [2.376, 6.598, 19.135], [9.358, 7.727, 22.809], [0.612, -0.112, 23.913], [5.56, 2.363, 20.757], [0.682, 7.542, 15.953], [9.577, 8.04, 17.197], [7.614, 1.36, 22.519], [9.354, 6.289, 24.334], [5.6, 5.066, 17.135], [2.68, 2.334, 20.61], [2.356, 7.727, 22.81], [4.106, 6.61, 22.523], [2.041, -0.191, 20.147], [9.921, -0.389, 17.031], [2.357, 3.847, 24.283], [9.362, 1.04, 24.34], [9.281, 8.018, 20.775], [0.606, 5.141, 23.906], [2.428, -0.24, 16.616], [8.358, 3.773, 13.615], [7.422, 9.719, 12.227], [0.92, 3.881, 10.854], [9.687, -0.159, 19.75], [7.596, 0.857, 16.63], [8.433, 5.826, 14.976], [9.493, 4.124, 16.048], [4.974, 3.722, 17.006], [6.29, 1.263, 15.893], [10.415, 4.56, 18.644], [5.341, 7.546, 15.037], [6.012, 2.806, 16.209], [4.261, 5.972, 19.654], [5.526, 8.143, 16.45], [6.172, 6.658, 18.709], [6.177, 6.327, 14.801], [5.092, 0.521, 16.378], [8.464, -0.354, 14.629], [1.948, 5.116, 10.809], [1.328, 2.921, 11.973], [4.569, 3.072, 18.321], [3.832, 7.421, 14.765], [10.261, 2.674, 13.549]]}, "run_times": ["melt and quench of 2 cells with the learned potential PET-MAD, 64 runs (168 atoms): 2,026 to 5,715 s each on 4 vCPUs (AMD EPYC, Intel Xeon).", "r²SCAN relaxation in VASP, 127 runs (168 atoms): 1,042 to 12,945 s each on 16 vCPUs (AMD EPYC, Intel Xeon).", "HSE06 single point in VASP, 4 runs (168 atoms): 2,112 to 3,821 s each on 16 vCPUs (AMD EPYC)."]}